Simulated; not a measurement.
{"formula": "Zn4MnTe4Se", "space_group": "I-4", "property": "magnetic ground state among collinear orders", "method": {"name": "r²SCAN+rVV10", "program": "dft", "known_error": "On insulators without a U in our tests, it told rightly whether a magnet has a net moment or is an antiferromagnet in 124 of 135, missed measured ordered moments by 0.4 μB on average, and gave an order to 9 of 22 that really have none. Its competing phases and elements may have used one too. Put on one zero, their energies agreed within 0.13 meV per atom in nine of ten, but about one magnetic run in fifty ended in another state."}, "notes": ["The moments are spins alone, and a site's is that within a sphere whose radius is about 0.4 of its atom's shortest bond.", "The values with spin–orbit coupling rest on a further run, with no atom moved and the spins started along c. All the others leave it out.", "Without a U, the gap in r²SCAN+rVV10 of a compound with moments on an open d shell can be several times too narrow.", "With spin–orbit coupling a gap in r²SCAN+rVV10 is usually too narrow, so it needn't be nearer the real one than the gap without."], "caution": "Some of these results are doubtful; see the notes after them.", "structure": {"cell": {"a": 9.534, "c": 6.04}, "sites": [["Zn", "8g", 0.0953, 0.3108, 0.4849], ["Mn", "2a", 0, 0, 0], ["Te", "8g", 0.1028, 0.7927, 0.7426], ["Se", "2c", 0, 0.5, 0.25]], "relaxed_in": "r²SCAN+rVV10", "starting_structure": "a calculated one, made by putting other elements into a structure from the Materials Project or the Crystallography Open Database and relaxing it with the learned potential PET-OMat"}, "values": {"magnetic_order": "antiferromagnetic", "kind_of_order_is_decided_in_this_method": true, "net_moment_μB_per_formula_unit": 0.0, "site_moments_μB": {"Mn": [4.34, -4.34]}, "with_spin_orbit": {"sizes_of_spin_moments_μB": {"Mn": 4.34}}, "without_it_on_the_same_k_points": {"sizes_of_spin_moments_μB": {"Mn": 4.34}}, "list_of_orders": [{"order": "the ground state's order (spins opposed in none of the Mn–Mn pairs at 6.04 Å and all at 7.39 Å)", "energy_meV_per_magnetic_atom": -5.0}, {"order": "spins opposed in all of the Mn–Mn pairs at 6.04 Å and half at 7.39 Å", "energy_meV_per_magnetic_atom": -3.9}, {"order": "spins opposed in none of the Mn–Mn pairs at 6.04 Å and half at 7.39 Å", "energy_meV_per_magnetic_atom": -3.6}, {"order": "parallel spins", "energy_meV_per_magnetic_atom": 0}]}, "ground_state": {"method": "r²SCAN+rVV10", "program": "dft", "energy_above_hull_meV_per_atom": 38}, "notes_on_the_results": {"notes": ["By their coarse meshes of k-points, the list's energies can be several meV off.", "Spins are parallel out to 6.04 Å, and opposed in all of the Mn–Mn pairs at 7.39 Å and in none at 9.53 Å. The spins form alternating (100) layers, 4.8 Å apart. With its spins parallel, the net moment is 5.00 μB per formula unit, which counts the spin outside the spheres too.", "This is the lowest state found from four collinear starts. The list's distances and energies, per Mn, are from rougher runs with fewer k-points, on the structure relaxed from parallel spins. With the full k-points, and relaxed only where that promised a gain, this state lies 4.6 meV per Mn below parallel spins. Relaxing this order promised next to no gain, so its structure is the one to which the parallel start relaxed.", "The ground state's band edges weren't searched for again with spin–orbit coupling, so its gap with that may be too wide."]}}